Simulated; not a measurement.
{"series": "Ions by the loss of NEt2 from GaClₙ(NEt2), in the gas", "what_changes": "the number of Cl ligands, n", "about": "These values are gathered from the members' own records, and the series may have further members that aren't given here. A pair of members is compared in the methods that have both. The methods disagree on it if two put it in opposite orders, each by more than any stated margin, and it's otherwise too close to tell if one is within that margin. Signs are counted likewise. A percentage is null where the mean size is within the margin. Agreement between methods doesn't show that they're right.", "quantities": [{"quantity": "the threshold at 0 K of dissociative attachment, with the electron on what is lost, in eV", "methods_and_checks": ["A threshold is the least energy that an electron has to bring for the parts at rest, with no barrier or resonance calculated, and a negative one means that the step gives out energy. Single points in PySCF, in a triple-zeta basis with diffuse functions (quadruple zeta for CCSD(T)), on ωB97X-D3(BJ) structures, with a shared spin–orbit shift and, unless the value is vertical, zero-point energy. A member may never have been made. Each ion has the lowest form that any start reached. Other isomers weren't searched for, and may lie lower. Thresholds of attachment aren't checked against measurements."], "members": [{"member": "e⁻ + Ga(NEt2) → Ga + NEt2⁻", "ωB97M-V": 2.38, "PBE0-D3(BJ)": 2.41, "r²SCAN-D4": 2.37, "B2GP-PLYP-D3(BJ)": 2.52, "CCSD(T)": 2.44}, {"member": "e⁻ + GaCl(NEt2) → GaCl + NEt2⁻", "ωB97M-V": 0.06, "PBE0-D3(BJ)": 0.22, "r²SCAN-D4": 0.23, "B2GP-PLYP-D3(BJ)": 0.25, "CCSD(T)": 0.17}, {"member": "e⁻ + GaCl2(NEt2) → GaCl2 + NEt2⁻", "ωB97M-V": 2.45, "PBE0-D3(BJ)": 2.4, "r²SCAN-D4": 2.27, "B2GP-PLYP-D3(BJ)": 2.58}], "agreement": {"margin": 0.05, "all methods": {"on_each_member's_sign": {"agree": 3, "disagree": 0}, "on_each_pair's_order": {"agree": 2, "disagree": 1}}, "PBE0-D3(BJ) against ωB97M-V": {"on_each_member's_sign": {"agree": 3, "disagree": 0}, "on_each_pair's_order": {"agree": 2, "disagree": 0, "too_close_to_tell": 1}, "mean_difference": 0.0467, "mean_absolute_difference_as_percent_of_the_mean_size": 4.9, "mean_absolute_difference_in_changes_between_members_as_percent_of_their_mean_size": 8.8}, "r²SCAN-D4 against ωB97M-V": {"on_each_member's_sign": {"agree": 3, "disagree": 0}, "on_each_pair's_order": {"agree": 2, "disagree": 1}, "mean_difference": -0.00667, "mean_absolute_difference_as_percent_of_the_mean_size": 7.4, "mean_absolute_difference_in_changes_between_members_as_percent_of_their_mean_size": 14.6}, "B2GP-PLYP-D3(BJ) against ωB97M-V": {"on_each_member's_sign": {"agree": 3, "disagree": 0}, "on_each_pair's_order": {"agree": 3, "disagree": 0}, "mean_difference": 0.153, "mean_absolute_difference_as_percent_of_the_mean_size": 9.4, "mean_absolute_difference_in_changes_between_members_as_percent_of_their_mean_size": 2.5}, "CCSD(T) against ωB97M-V": {"on_each_member's_sign": {"agree": 2, "disagree": 0}, "on_each_pair's_order": {"agree": 1, "disagree": 0}, "mean_difference": 0.085, "mean_absolute_difference_as_percent_of_the_mean_size": 7.0, "mean_absolute_difference_in_changes_between_members_as_percent_of_their_mean_size": 2.2}}}, {"quantity": "the threshold at 0 K of dissociative ionisation, in eV", "methods_and_checks": ["A threshold is the least energy that an electron has to bring for the parts at rest, with no barrier or resonance calculated, and a negative one means that the step gives out energy. Single points in PySCF, in a triple-zeta basis with diffuse functions (quadruple zeta for CCSD(T)), on ωB97X-D3(BJ) structures, with a shared spin–orbit shift and, unless the value is vertical, zero-point energy. A member may never have been made. Each ion has the lowest form that any start reached. Other isomers weren't searched for, and may lie lower. The check that follows covers only the members that are marked as within it. On 16 measured thresholds of dissociative ionisation (of halomethanes, three hydrides and three carbonyls), ωB97M-V is off by a mean of 0.25 eV (2.1%), which passes the limit of 3% that was set beforehand, as do its trends."], "members": [{"member": "e⁻ + Ga(NEt2) → Ga⁺ + NEt2 + 2 e⁻", "ωB97M-V": 8.95, "PBE0-D3(BJ)": 9.02, "r²SCAN-D4": 9.13, "B2GP-PLYP-D3(BJ)": 9.14, "CCSD(T)": 9.15}, {"member": "e⁻ + GaCl(NEt2) → GaCl⁺ + NEt2 + 2 e⁻", "ωB97M-V": 10.65, "PBE0-D3(BJ)": 10.62, "r²SCAN-D4": 10.67, "B2GP-PLYP-D3(BJ)": 10.76, "CCSD(T)": 10.84}, {"member": "e⁻ + GaCl2(NEt2) → GaCl2⁺ + NEt2 + 2 e⁻", "ωB97M-V": 11.23, "PBE0-D3(BJ)": 11.16, "r²SCAN-D4": 11.14, "B2GP-PLYP-D3(BJ)": 11.35}], "agreement": {"margin": 0.05, "all methods": {"on_each_member's_sign": {"agree": 3, "disagree": 0}, "on_each_pair's_order": {"agree": 3, "disagree": 0}}, "PBE0-D3(BJ) against ωB97M-V": {"on_each_member's_sign": {"agree": 3, "disagree": 0}, "on_each_pair's_order": {"agree": 3, "disagree": 0}, "mean_difference": -0.01, "mean_absolute_difference_as_percent_of_the_mean_size": 0.6, "mean_absolute_difference_in_changes_between_members_as_percent_of_their_mean_size": 6.1}, "r²SCAN-D4 against ωB97M-V": {"on_each_member's_sign": {"agree": 3, "disagree": 0}, "on_each_pair's_order": {"agree": 3, "disagree": 0}, "mean_difference": 0.0367, "mean_absolute_difference_as_percent_of_the_mean_size": 0.9, "mean_absolute_difference_in_changes_between_members_as_percent_of_their_mean_size": 11.8}, "B2GP-PLYP-D3(BJ) against ωB97M-V": {"on_each_member's_sign": {"agree": 3, "disagree": 0}, "on_each_pair's_order": {"agree": 3, "disagree": 0}, "mean_difference": 0.14, "mean_absolute_difference_as_percent_of_the_mean_size": 1.4, "mean_absolute_difference_in_changes_between_members_as_percent_of_their_mean_size": 3.5}, "CCSD(T) against ωB97M-V": {"on_each_member's_sign": {"agree": 2, "disagree": 0}, "on_each_pair's_order": {"agree": 1, "disagree": 0}, "mean_difference": 0.195, "mean_absolute_difference_as_percent_of_the_mean_size": 2.0, "mean_absolute_difference_in_changes_between_members_as_percent_of_their_mean_size": 0.6}}}, {"quantity": "the threshold at 0 K of dissociative attachment, with the electron on what remains, in eV", "methods_and_checks": ["A threshold is the least energy that an electron has to bring for the parts at rest, with no barrier or resonance calculated, and a negative one means that the step gives out energy. Single points in PySCF, in a triple-zeta basis with diffuse functions (quadruple zeta for CCSD(T)), on ωB97X-D3(BJ) structures, with a shared spin–orbit shift and, unless the value is vertical, zero-point energy. A member may never have been made. Each ion has the lowest form that any start reached. Other isomers weren't searched for, and may lie lower. Thresholds of attachment aren't checked against measurements."], "members": [{"member": "e⁻ + Ga(NEt2) → Ga⁻ + NEt2", "note": "One determinant may give only part of the spin–orbit lowering of the free Ga⁻, so thresholds that produce it may be too high.", "ωB97M-V": 2.86, "PBE0-D3(BJ)": 2.65, "r²SCAN-D4": 2.55, "B2GP-PLYP-D3(BJ)": 3.02, "CCSD(T)": 2.92}, {"member": "e⁻ + GaCl(NEt2) → GaCl⁻ + NEt2", "ωB97M-V": 0.57, "PBE0-D3(BJ)": 0.53, "r²SCAN-D4": 0.51, "B2GP-PLYP-D3(BJ)": 0.76, "CCSD(T)": 0.72}, {"member": "e⁻ + GaCl2(NEt2) → GaCl2⁻ + NEt2", "ωB97M-V": 0.0, "PBE0-D3(BJ)": 0.0, "r²SCAN-D4": -0.07, "B2GP-PLYP-D3(BJ)": 0.21}], "agreement": {"margin": 0.05, "all methods": {"on_each_member's_sign": {"agree": 2, "disagree": 1}, "on_each_pair's_order": {"agree": 3, "disagree": 0}}, "PBE0-D3(BJ) against ωB97M-V": {"on_each_member's_sign": {"agree": 2, "disagree": 0, "too_close_to_tell": 1}, "on_each_pair's_order": {"agree": 3, "disagree": 0}, "mean_difference": -0.0833, "mean_absolute_difference_as_percent_of_the_mean_size": 7.3, "mean_absolute_difference_in_changes_between_members_as_percent_of_their_mean_size": 7.3}, "r²SCAN-D4 against ωB97M-V": {"on_each_member's_sign": {"agree": 2, "disagree": 0, "too_close_to_tell": 1}, "on_each_pair's_order": {"agree": 3, "disagree": 0}, "mean_difference": -0.147, "mean_absolute_difference_as_percent_of_the_mean_size": 12.8, "mean_absolute_difference_in_changes_between_members_as_percent_of_their_mean_size": 8.7}, "B2GP-PLYP-D3(BJ) against ωB97M-V": {"on_each_member's_sign": {"agree": 2, "disagree": 0, "too_close_to_tell": 1}, "on_each_pair's_order": {"agree": 3, "disagree": 0}, "mean_difference": 0.187, "mean_absolute_difference_as_percent_of_the_mean_size": 16.3, "mean_absolute_difference_in_changes_between_members_as_percent_of_their_mean_size": 1.7}, "CCSD(T) against ωB97M-V": {"on_each_member's_sign": {"agree": 2, "disagree": 0}, "on_each_pair's_order": {"agree": 1, "disagree": 0}, "mean_difference": 0.105, "mean_absolute_difference_as_percent_of_the_mean_size": 6.1, "mean_absolute_difference_in_changes_between_members_as_percent_of_their_mean_size": 3.9}}}]}